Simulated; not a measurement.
{"formula": "Nb(S2)(P2S6)", "space_group": "Cmce", "property": "Seebeck coefficient against doping and temperature", "of": {"carriers": "electrons"}, "method": {"name": "Boltzmann equation at a constant relaxation time, on r²SCAN's bands with spin–orbit coupling and without rVV10", "program": "The DFT code and BoltzTraP2 26.3.1", "known_error": "In our only tests with gaps over 1 eV in r²SCAN, on three oxides and TiCoSb, whose gaps reach 2.2 eV, it fell short of all 14 measured coefficients, typically by a third. Our checks add no k-points between the lines that a note describes, so a value can occasionally be off by several times what they show, above all where many bands cross near an edge, as in a supercell."}, "notes": ["Each mass is that of one parabolic band with as many electrons and the same conductivity or Seebeck coefficient.", "The values without an axis are for grains of all orientations side by side.", "While one sign of carrier conducts, the coefficient depends on how the relaxation time changes with energy, and not on its length. The second set of values has scattering in proportion to the density of states, which in doped crystals missed measurements by more, nearly always falling short, and sometimes had the wrong sign.", "The highest power factor is sought among the dopings of 10¹⁷ to 10²¹ per cm³ that give the coefficient the carriers' own sign, and leave the Fermi level within 0.5 eV of the gap.", "Doping only moves the Fermi level in the static crystal's bands, which is crude at 10²¹ per cm³. Phonon drag and polarons are left out, and whether the crystal can be so doped or so heated isn't calculated.", "The remaining notes are on the crystal's structure and ground state.", "A real form can lie above another if it is made at high pressure or temperature. DFT can also misrank two forms, as r²SCAN puts rutile above anatase, and hcp Co above bcc.", "The gap in r²SCAN+rVV10 is typically 20 to 30% too narrow, by our tests."], "structure": {"cell": {"a": 20.206, "b": 11.619, "c": 9.576}, "sites": [["Nb", "8d", 0.0705, 0, 0], ["P", "16g", 0.1889, 0.1862, 0.0162], ["S", "8f", 0, 0.014, 0.7845], ["S", "8f", 0, 0.143, 0.1253], ["S", "16g", 0.113, 0.1896, 0.8822], ["S", "16g", 0.1668, 0.0754, 0.1673], ["S", "16g", 0.2178, 0.1476, 0.5778]], "relaxed_in": "r²SCAN+rVV10", "starting_structure": "a measured one from the Crystallography Open Database"}, "values": {"net_doping_per_cm3": [1e+18, 1e+19, 1e+20, 1e+21], "seebeck_coefficient_microvolt_per_K": {"300 K": [-613, -415, -226, -58], "600 K": [-691, -493, -296, -108], "900 K": [-728, -530, -332, -138]}, "seebeck_coefficient_with_scattering_by_density_of_states_microvolt_per_K": {"300 K": [-546, -349, -165, -35], "600 K": [-648, -450, -256, -90], "900 K": [-702, -505, -308, -129]}, "seebeck_coefficient_by_axis_microvolt_per_K": {"a": {"300 K": [-556, -358, -164, -52], "600 K": [-647, -449, -254, -93], "900 K": [-690, -497, -300, -115]}, "b": {"300 K": [-620, -423, -234, -63], "600 K": [-702, -504, -307, -122], "900 K": [-742, -544, -346, -154]}, "c": {"300 K": [-626, -428, -236, -49], "600 K": [-681, -482, -284, -77], "900 K": [-703, -505, -306, -98]}}, "conductivity_over_relaxation_time_1e18_per_ohm_m_s": {"300 K": [0.0093, 0.093, 0.88, 6.3], "600 K": [0.0067, 0.067, 0.65, 5.1], "900 K": [0.0054, 0.053, 0.52, 4.4]}, "conductivity_over_relaxation_time_by_axis_1e18_per_ohm_m_s": {"a": {"300 K": [0.004, 0.039, 0.32, 1.1], "600 K": [0.0019, 0.018, 0.17, 1.0], "900 K": [0.0012, 0.012, 0.12, 0.85]}, "b": {"300 K": [0.016, 0.16, 1.5, 12], "600 K": [0.013, 0.12, 1.2, 10], "900 K": [0.011, 0.11, 1.0, 9.2]}, "c": {"300 K": [0.0079, 0.078, 0.76, 5.8], "600 K": [0.0058, 0.058, 0.56, 4.1], "900 K": [0.0042, 0.042, 0.41, 3.1]}}, "undoped_seebeck_coefficient_microvolt_per_K": {"900 K": -797}, "undoped_seebeck_coefficient_with_scattering_by_density_of_states_microvolt_per_K": {"900 K": -896}, "undoped_seebeck_coefficient_by_axis_microvolt_per_K": {"a": {"900 K": null}, "b": {"900 K": -912}, "c": {"900 K": -899}}, "undoped_conductivity_over_relaxation_time_1e18_per_ohm_m_s": {"900 K": 0.00032}, "undoped_conductivity_over_relaxation_time_by_axis_1e18_per_ohm_m_s": {"a": {"900 K": 0.00013}, "b": {"900 K": 0.00061}, "c": {"900 K": 0.00024}}, "undoped_carriers_of_each_sign_per_cm3": {"900 K": 5.5e+16}, "fermi_level_above_the_conduction_band_bottom_eV": {"300 K": [-0.12, -0.06, 0.0, 0.11], "600 K": [-0.31, -0.19, -0.06, 0.09], "900 K": [-0.51, -0.33, -0.15, 0.06]}, "conductivity_mass_in_electron_masses": {"300 K": [3.0, 3.0, 3.2, 4.5], "600 K": [4.2, 4.2, 4.3, 5.5], "900 K": [5.3, 5.3, 5.4, 6.4]}, "seebeck_mass_in_electron_masses": {"300 K": [2.5, 2.5, 2.6, 2.0], "600 K": [2.3, 2.3, 2.3, 2.0], "900 K": [2.1, 2.1, 2.0, 1.8]}, "highest_power_factor_over_relaxation_time_1e10_W_per_m_K2_s": {"300 K": 5.1, "600 K": 7.8, "900 K": 9.2}, "doping_at_that_power_factor_per_cm3": {"300 K": 2e+20, "600 K": 4e+20, "900 K": 6e+20}, "seebeck_coefficient_at_that_power_factor_microvolt_per_K": {"300 K": -160, "600 K": -184, "900 K": -186}, "gap_of_these_bands_eV": 1.56}, "ground_state": {"method": "r²SCAN+rVV10", "program": "dft", "energy_above_hull_meV_per_atom": 10, "magnetic_order": "none"}, "notes_on_the_results": {"notes": ["The bands have a gap of 1.56 eV, against a gap of 1.56 eV without spin–orbit coupling.", "Within 0.3 eV of their bottom, the conduction bands have minima at the zone-boundary point k = (1, 0, 0) (one valley), at the zone-boundary point k = (1, 0, 0.5) (one valley, 0.11 eV higher), at a point near k = (0.03, 0.58, 0.27) (2 valleys, 0.25 eV higher) and at a point near k = (0, 0.5, 0.5) (2 valleys, 0.26 eV higher). Here k is in the reciprocal axes of the conventional cell. Valleys with a barrier of under 15 meV between them count as one. Where two bands cross, the interpolation can make the crossing look like a valley.", "The sums count the calculated bands' states within 1.2 eV of the band edges, with BoltzTraP2's limit on the Fermi function's argument (fd._FD_XMAX) set to 60. For the second set, our script finds the mean squared velocity at each energy in bins of 0.005 meV, on up to eight randomly shifted k-meshes.", "BoltzTraP2 interpolated the bands from 178 k-points that symmetry leaves distinct, and misses further points near the edges by about 2 meV. The crystal's lattice planes lie up to 10.1 Å apart, so each k-point near a band edge was put on a line of 16 across the zone, at right angles to those planes. As a check, the sums were repeated with lines of half as many, and with a Fourier series that is smoother from one line to the next, each time with other random shifts. That changes the given tables of Seebeck coefficients and conductivities by 3% or less, with a coefficient's size taken as at least 86 μV/K and at most 500. Any that it changes by over 5%, or doesn't give, is null, as is an axis's coefficient wherever its conductivity is. So is any mass or power factor that rests on one, or itself changes by over 10%, or whose best doping isn't settled.", "The undoped values hang on the gap, and the coefficient above all on the assumption that electrons and holes have the same relaxation time. At 900 K they hold only for a perfect crystal, since a real one's defects can outnumber so few carriers. At 300 and 600 K so few carriers cross the gap that they aren't given.", "The remaining notes are on the crystal's structure and ground state.", "The crystal lies 10 meV per atom above another structure of this formula, a measured one (COD 1536801) in space group P-4n2."]}, "run_times": {"this_property": ["r²SCAN single point (44 atoms, 8 k-points): 20 s on 4 vCPUs (Intel Xeon 6975P-C).", "r²SCAN single point (44 atoms, 32 k-points): 16 s on 16 vCPUs (AMD EPYC).", "r²SCAN single point with band energies, 2 runs (44 atoms, 8 k-points): 16 s (bands at 15 k-points) and 29 s (bands at 30 k-points) on 16 vCPUs (AMD EPYC).", "r²SCAN+SOC single point with band energies, 2 runs (44 atoms, 8 k-points): 29 s (bands at 12 k-points) and 1.9 min (bands at 62 k-points) on 16 vCPUs (AMD EPYC).", "r²SCAN+SOC single point with band energies, 2 runs (44 atoms, 8 k-points, bands at 73 k-points): 6.9 to 7.5 min each on 16 vCPUs (Intel Xeon).", "BoltzTraP2, band interpolation and Boltzmann transport, 3 runs (44 atoms, 24 bands): from 9 s (178 irreducible k-points) to 14 s (100 irreducible k-points) on 4 vCPUs (AMD EPYC), summing to 34 s.", "BoltzTraP2, band interpolation and search for valleys (44 atoms, 24 bands, 38 irreducible k-points): 2 s on 4 vCPUs (Intel Xeon).", "Together these used 4.8 vCPU-hours."]}}